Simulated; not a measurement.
{"formula": "YSb5O12", "space_group": "R-3m", "property": "electric field gradients and quadrupole couplings", "method": {"name": "r²SCAN", "program": "dft", "known_error": "In our tests on 74 crystals, 83 quadrupole couplings of various elements lay typically 10% from the measured ones, and within 25% four times in five, though small ones can be far off."}, "notes": ["The gradients are for atoms at rest. Vzz is the tensor's principal value of largest size. A coupling is the size of eQVzz/h, for the isotope's tabulated quadrupole moment Q (Stone, IAEA, INDC(NDS)-0833, 2021). A site's number counts its element's sites in the structure's order.", "Spin–orbit coupling is left out, which can move the gradients at and beside Sb. In our tests it moved some heavy elements' by next to nothing, and Bi's in Bi₂Se₃ by over half.", "The remaining notes are on the crystal's structure and ground state.", "The gap in r²SCAN is typically 20 to 30% too narrow, by our tests."], "caution": "Some of these results are doubtful; see the notes after them.", "values": {"sites": {"Y": {"Vzz_1e21_V_per_m2": -1.44, "asymmetry": 0.0}, "Sb1": {"Vzz_1e21_V_per_m2": -38.7, "asymmetry": 0.0, "Vzz_axis": "along c", "isotope": "121Sb", "quadrupole_coupling_size_MHz": 508, "highest_NQR_line_MHz": 152}, "Sb2": {"Vzz_1e21_V_per_m2": 3.72, "asymmetry": 0.98, "isotope": "121Sb", "quadrupole_coupling_size_MHz": 48.9, "highest_NQR_line_MHz": 13.0}, "O1": {"Vzz_1e21_V_per_m2": 10.2, "asymmetry": 0.47, "isotope": "17O", "quadrupole_coupling_size_MHz": 6.33, "highest_NQR_line_MHz": 1.83}, "O2": {"Vzz_1e21_V_per_m2": 10.3, "asymmetry": 0.71, "isotope": "17O", "quadrupole_coupling_size_MHz": 6.4, "highest_NQR_line_MHz": 1.78}}}, "structure": {"cell": {"a": 7.274, "c": 15.963}, "sites": [["Y", "3a", 0, 0, 0], ["Sb", "6c", 0, 0, 0.3539], ["Sb", "9d", 0.5, 0, 0.5], ["O", "18h", 0.1236, 0.8764, 0.1305], ["O", "18h", 0.1323, 0.8677, 0.7131]], "relaxed_in": "r²SCAN", "starting_structure": "a guess, made by putting other elements into another crystal's structure, and relaxing or resizing it with learned potentials"}, "ground_state": {"method": "r²SCAN", "program": "dft", "energy_above_hull_meV_per_atom": 39, "magnetic_order": "none"}, "notes_on_the_results": {"notes": ["By Löwdin's projections, Sb1's p orbital along the axis of Vzz holds 0.84 electrons, and the two across it 0.48 each on average; Sb2's p orbital along the axis of Vzz holds 0.58 electrons, and the two across it 0.60 each on average. These counts move charge from anions to cations, so they compare only between sites with like neighbours, and to about 0.03 electron. In our tests such counts followed large changes of a gradient, but not always those of about 10%.", "Where the asymmetry is near 1, Vzz's sign and axis say little."]}, "run_times": {"this_property": ["r²SCAN single point with electric field gradients (18 atoms, 175 k-points): 14 s on 4 vCPUs (AMD EPYC).", "r²SCAN single point (18 atoms, 175 k-points): 19 s on 4 vCPUs (AMD EPYC).", "Together these used 2.2 vCPU-minutes."]}}